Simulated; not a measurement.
{"formula": "Cm2PoO2", "space_group": "I4/mmm", "property": "magnetic ordering temperature, exchange couplings and magnons", "method": {"name": "r²SCAN linear response, with a classical Monte Carlo", "program": "The DFT code and UppASD 6.0.2", "known_error": "Our tests had too few crystals with such spins to give its error."}, "notes": ["The spins are turned slightly, with all the electrons free to relax, and the energy is mapped on E = −Σ J e·e over pairs of unit vectors, so a positive J favours parallel spins.", "The response is on a k-mesh of 147 points, with 112 empty bands and a smearing of 0.05 eV.", "The Curie–Weiss temperature is much rougher than an ordering temperature, and can have the wrong sign where couplings compete.", "With the same couplings, quantum spins S would have mean-field and Curie–Weiss temperatures (S + 1)/S times as large as these classical ones.", "The remaining notes are on the crystal's structure and ground state.", "Rough estimates, from structures that learned potentials relaxed, put some other structures of this formula higher, and DFT didn't calculate them.", "Nearly all the compounds of Cm and Po from which the hull is built are copies of like elements' compounds, so a missing competing phase is likelier than usual.", "The ground state's two gaps alone don't show whether spin–orbit coupling has inverted the bands.", "Without spin–orbit coupling, the gap in r²SCAN of a compound of Pb, Bi or Po can be far wider than the real one, as it is in PbTe and Bi₂Te₃.", "With spin–orbit coupling a gap in r²SCAN is usually too narrow, unless the bands are inverted, so it needn't be nearer the real one than the gap without.", "r²SCAN can choose the wrong magnetic order, or give one to a crystal that really has none."], "caution": "Some of these results are doubtful; see the notes after them.", "values": {"neel_temperature_K": null}, "structure": {"cell": {"a": 4.045, "c": 12.941}, "sites": [["Cm", "4e", 0, 0, 0.3388], ["Po", "2a", 0, 0, 0], ["O", "4d", 0, 0.5, 0.25]], "relaxed_in": "r²SCAN", "starting_structure": "a guess, made by putting other elements into another crystal's structure, with its cell estimated from like compounds, by learned potentials and a fit to DFT's volumes"}, "ground_state": {"method": "r²SCAN", "program": "dft", "energy_above_hull_meV_per_atom": 0, "magnetic_order": "antiferromagnetic"}, "notes_on_the_results": {"notes": ["Because of the f moments of Cm, none of the figures below is given as a value.", "In this calculation it is an insulator. Its spins are Cm 6.98 μB, with what they induce around them. Spin–orbit coupling is left out, and the functional describes the f moments of Cm badly, so what follows may be far from the truth.", "The chief couplings in meV, each with the first atom's number of such neighbours and how their spins lie: Cm–Cm −6.25 (4 at 3.67 Å, opposed), −2.94 (4 at 4.04 Å, parallel), +0.52 (1 at 4.17 Å, parallel), +0.53 (4 at 5.81 Å, parallel).", "All of one atom's couplings add up to: Cm +15.8 meV. In such a sum each counts as positive where it favours this order. The model fades them out between 7 and 14 Å, and each sum is of the faded ones, though the chief couplings are given whole. In the model, parallel spins lie 25 meV per spin above this order, with the structure held.", "In the model this order is stable against every small turn, so no spiral, canting or other order lies lower.", "In a classical Monte Carlo (UppASD) it orders at 27 K, against 61 K in mean field. Couplings that oppose this order cancel 44% of those that favour it. The Monte Carlo's figure is sensitive to errors in that share. The Curie–Weiss temperature is −131 K for these classical spins.", "Magnons, by UppASD's linear spin-wave theory without anisotropy: their band is 5.1 meV wide, and long waves travel at 2.2 km/s in the fastest direction and 0.88 in the slowest.", "In our tests this response put near neighbours' couplings up to about 4 meV too far in favour of the order that it started from. With couplings as weak as these, that can decide whether the order is stable, and raise its temperature and its magnons' energies and speeds.", "The remaining notes are on the crystal's structure and ground state.", "In rougher runs, whose k-points may differ, another magnetic order lies only 2.8 meV per Cm above the one that is given, and has a gap in r²SCAN that is about 0.4 eV wider."]}, "run_times": {"this_property": ["r²SCAN single point (10 atoms, 100 k-points, spin-polarised, light settings): 39 s on 4 vCPUs (Intel Xeon).", "r²SCAN single point with exchange couplings (10 atoms, 147 k-points, spin-polarised): 4.0 min on 16 vCPUs (Intel Xeon).", "UppASD, classical Heisenberg Monte Carlo temperature scan with the model's ground state and spin waves (4 spins and 432 couplings per cell, supercells of some thousands of spins): 28 s on 16 vCPUs (AMD EPYC).", "Together these used 74 vCPU-minutes."]}}